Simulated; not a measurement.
{"reaction": "CuCl(SMe2) → CuCl + Me2S", "what": "Loss of SMe2 from chloro(dimethyl sulfide)copper as a neutral molecule, in the gas", "ligands": {"SMe2": "dimethyl sulfide"}, "about": "Each species is calculated as one uncharged molecule in vacuum, in its lowest form found, whatever its form in a real solid, liquid or vapour. Molecules are chosen to fill series, and some have never been made.", "series": ["Loss of SMe2 from MCl(SMe2) as a neutral molecule, in the gas", "Loss of L from CuClL as a neutral molecule, in the gas", "Loss of SMe2 from Cu(SMe2)Z as a neutral molecule, in the gas"], "method": {"program": "The DFT code, in Gaussian basis sets, with all electrons and scalar relativity (X2C).", "structures": "Shapes, conformers and spins were searched with the learned potential OrbMol-v2. The lowest few of each spin were then relaxed in PBE0-D3(BJ), which also gave the harmonic vibrations. That used x2c-TZVPPall on C and H, and the energies' basis on other atoms.", "energies": "Single points on those structures, each with a search for lower electronic states, in x2c-TZVPPall (quadruple zeta from K on) with added diffuse functions, and with no counterpoise correction. Open shells are unrestricted, and so is a singlet where that lowers it. Each species has the spin that is lowest in ωB97M-V, which is the main method. ωB97M(2) is a double hybrid. Its second-order term can fail badly for a partly filled d shell, above all in the first row.", "CCSD(T)": "On restricted Hartree–Fock orbitals, in x2c-TZVPPall, plus MP2's change on going to x2c-QZVPPall with added diffuse functions. Hf to Hg instead have cc-pwCVTZ-PP and cc-pwCVQZ-PP, with core potentials. The valence is correlated, with any shells just under it, and the rest is frozen. It isn't extrapolated to a complete basis.", "thermal_terms": "An ideal gas at 1 bar, of rigid rotors with PBE0-D3(BJ)'s unscaled harmonic vibrations. The entropy of modes under about 100 cm⁻¹ is damped by Grimme's formula. Only one conformer counts, so entropies and free energies of floppy molecules are rough. All the methods share these terms, and the spin–orbit shift.", "charges_and_bond_orders": "Intrinsic charges and spin populations come from the DFT code's own form of intrinsic atomic orbitals, and bond orders are Wiberg–Mayer indices in similar orbitals.", "spin_orbit_coupling": "Only degenerate radicals' first-order lowering is counted, from their PBE0 orbitals, or for a free atom from the DFT code's built-in PBE atom."}, "check_against_measurements": "On 25 measured binding enthalpies of neutral ligands (mostly CO on transition metals, and amines and ethers on group 13), ωB97M-V is off by a mean of 13 kJ/mol (12%), and misses the marks that were set beforehand. Its changes between like molecules are 52% off, and 23 of the 27 clear ones have the right sign. The other methods' mean errors are PBE0-D3(BJ) 14% (a miss), r²SCAN-D4 17% (a miss), ωB97M(2) 27% (a miss), CCSD(T) 9.9% on 18. CCSD(T)'s leaves out 2 cases with a free Cu atom or opposed spins, withheld by a rule made after this check showed that such values can be far off.", "check_of_the_search": "Of 139 random reactions that were searched again, with 2.5 times the effort and other random starts, 0 of 263 species and 2 of 32 saddles came out over 4 kJ/mol lower. The largest fall in a barrier was 41 kJ/mol (13%). The reaction enthalpies moved by a mean of 0.1 kJ/mol (0.04%). That leaves out 1 whose repeat hadn't ended.", "products_less_reactants": {"enthalpy_at_298_K_kJ_per_mol": {"ωB97M-V": 161.9, "PBE0-D3(BJ)": 173.0, "r²SCAN-D4": 197.9, "ωB97M(2)": 190.3, "CCSD(T)": 183.3}, "agreement": "The 5 values agree on its sign. They span 36 kJ/mol, or 22% of ωB97M-V's.", "its_parts_kJ_per_mol": {"ωB97M-V electronic energy": 167.4, "spin–orbit shift": 0.0, "PBE0-D3(BJ) zero-point energy": -5.8, "heating to 298 K": 0.3}, "PBE0-D3(BJ)_entropy_at_298_K_J_per_mol_K": 141, "ωB97M-V_Gibbs_energy_at_1_bar_kJ_per_mol": {"298 K": 120, "500 K": 90, "700 K": 61}, "D3(BJ)_dispersion's_part_of_PBE0's_value_kJ_per_mol": 9.5}, "the_broken_bond_in_PBE0-D3(BJ)": {"ligand": "SMe2", "distances_Å": {"Cu–S": 2.14}, "bond_order": 0.4, "relaxed_force_constant_N_per_m": 146, "ligand's_intrinsic_charge_e": 0.2, "ligand's_Bader_charge_e": 0.18, "electronic_energy_to_part_the_unrelaxed_fragments_kJ_per_mol": 180, "their_relaxation_afterwards_kJ_per_mol": {"the rest": 0, "the ligand": -1}}, "ceilings_on_the_rate": {"method": "A rough ceiling, as no path was searched: the equilibrium constant, times the rate at which the two products would rejoin if every collision of hard spheres 5 Å across did so, and at most kT/h. A barrier to rejoining, a change of spin or the need to line up makes the real rate lower, perhaps by powers of ten. It's the forward rate alone, in the high-pressure limit, so a small molecule at a reactor's pressure can be far slower, and a surface far faster. The rates aren't checked against measurements, and an error of 10 kJ/mol changes one 8-fold at 300 °C. The methods share their entropies, whose error can be tenfold too, and isn't in the spread.", "200 °C": {"log10_of_the_rate_per_s": {"ωB97M-V": -0.6, "PBE0-D3(BJ)": -1.8, "r²SCAN-D4": -4.6, "ωB97M(2)": -3.7, "CCSD(T)": -2.9}, "spread_across_methods_in_powers_of_ten": 4.0, "in_ωB97M-V": {"set_by": "the products' parting", "ΔH_kJ_per_mol": 160, "log10_of_the_prefactor_of_exp(−ΔH/RT)_per_s": 17.1}}, "300 °C": {"log10_of_the_rate_per_s": {"ωB97M-V": 2.5, "PBE0-D3(BJ)": 1.5, "r²SCAN-D4": -0.8, "ωB97M(2)": -0.1, "CCSD(T)": 0.6}, "spread_across_methods_in_powers_of_ten": 3.3, "in_ωB97M-V": {"set_by": "the products' parting", "ΔH_kJ_per_mol": 159, "log10_of_the_prefactor_of_exp(−ΔH/RT)_per_s": 17.0}}, "400 °C": {"log10_of_the_rate_per_s": {"ωB97M-V": 4.7, "PBE0-D3(BJ)": 3.8, "r²SCAN-D4": 1.9, "ωB97M(2)": 2.5, "CCSD(T)": 3.0}, "spread_across_methods_in_powers_of_ten": 2.8, "in_ωB97M-V": {"set_by": "the products' parting", "ΔH_kJ_per_mol": 158, "log10_of_the_prefactor_of_exp(−ΔH/RT)_per_s": 16.9}}}, "species": [{"species": "CuCl(SMe2)", "name": "chloro(dimethyl sulfide)copper", "formula": "C2H6ClCuS", "spin": "singlet", "starts_relaxed": {"by the learned potential": 40, "by DFT, until clearly higher": 1}, "in_PBE0-D3(BJ)": {"bonds_to_the_centre": [{"ligand": "Cl", "count": 1, "distances_Å": {"Cu–Cl": 2.069}, "bond_order": 0.52, "relaxed_force_constant_N_per_m": 223, "ligand's_intrinsic_charge_e": -0.69}, {"ligand": "SMe2", "count": 1, "distances_Å": {"Cu–S": 2.14}, "bond_order": 0.4, "relaxed_force_constant_N_per_m": 146, "ligand's_intrinsic_charge_e": 0.2}], "angles_degrees": {"Cl–Cu–S": [179]}, "centre's_charge_e": {"intrinsic": 0.49, "Bader": 0.47}, "dipole_moment_D": 8.29, "highest_filled_level_eV": -6.8, "orbital_gap_eV": 5.96, "zero_point_energy_kJ_per_mol": 207.1, "entropy_at_298_K_J_per_mol_K": 379, "strongest_harmonic_infrared_bands_[cm⁻¹,km/mol]": [[432, 17], [998, 16], [1052, 18], [1464, 33], [3066, 18]], "atoms_Å": "Cu 0.000 0.000 0.000; Cl -0.583 -0.439 -1.936; C -0.363 1.927 2.471; S 0.576 0.461 2.009; C -0.221 -0.769 3.056; H 0.007 2.750 1.862; H -0.185 2.147 3.523; H -1.425 1.785 2.283; H 0.243 -1.728 2.835; H -0.046 -0.514 4.101; H -1.288 -0.825 2.849"}}, {"species": "CuCl", "name": "copper monochloride", "formula": "ClCu", "spin": "singlet", "spins_tried": ["singlet", "triplet"], "starts_relaxed": {"by the learned potential": 14, "by DFT, until clearly higher": 2}, "in_PBE0-D3(BJ)": {"bonds_to_the_centre": [{"ligand": "Cl", "count": 1, "distances_Å": {"Cu–Cl": 2.05}, "bond_order": 0.71, "relaxed_force_constant_N_per_m": 229, "ligand's_intrinsic_charge_e": -0.6}], "centre's_charge_e": {"intrinsic": 0.6, "Bader": 0.56}, "dipole_moment_D": 4.89, "highest_filled_level_eV": -7.52, "orbital_gap_eV": 4.52, "zero_point_energy_kJ_per_mol": 2.5, "entropy_at_298_K_J_per_mol_K": 237, "strongest_harmonic_infrared_bands_[cm⁻¹,km/mol]": [[414, 19]], "atoms_Å": "Cu 0.000 0.000 0.000; Cl -1.298 -1.571 -0.228"}}, {"species": "Me2S", "name": "dimethyl sulfide", "formula": "C2H6S", "smiles": "CSC", "spin": "singlet"}], "run_times": ["search over shapes, conformers and spins, with the learned potential OrbMol-v2, 3 runs (2 to 11 atoms): 14 to 43 s each on 4 vCPUs (AMD EPYC).", "PBE0-D3(BJ) relaxations and vibrations, in the DFT code, 3 runs (2 to 11 atoms): 12 to 88 s each on 4 vCPUs (AMD EPYC).", "single points in four functionals, with PBE0's charges and bond orders, in the DFT code, 3 runs (2 to 11 atoms): 29 to 109 s each on 4 vCPUs (AMD EPYC).", "CCSD(T) in a triple-zeta basis, and MP2 in a quadruple-zeta one, in the DFT code (11 atoms): 75 s on 16 vCPUs (AMD EPYC).", "CCSD(T) in a triple-zeta basis, and MP2 in a quadruple-zeta one, in the DFT code (2 atoms): 8 s on 4 vCPUs (AMD EPYC).", "CCSD(T) in a triple-zeta basis, and MP2 in a quadruple-zeta one, in the DFT code (9 atoms): 10 s on 8 vCPUs (AMD EPYC).", "PBE0-D3(BJ) single points of the two unrelaxed fragments, in the DFT code (2 atoms): 12 s on 4 vCPUs (AMD EPYC)."]}